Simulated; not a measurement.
{"formula": "YbB6", "space_group": "Pm-3m", "property": "relaxed structure and ground state", "method": {"name": "r²SCAN+D3", "program": "dft", "in_general": "The crystal is relaxed with density functional theory in a plane-wave PAW code, using r²SCAN+D3, with spin. That is r²SCAN, a meta-GGA functional, with the D3(BJ) correction for dispersion forces. DFT starts from a learned potential's guess (PET-MAD or PET-OMat) where that lies near the starting structure, and from the starting structure too where the guess goes far. A few collinear magnetic orders are tried wherever a moment survives, and the relaxation keeps the starting symmetry unless such an order lowers it. All this is at 0 K, for perfectly ordered crystals, without zero-point energy, spin–orbit coupling or a Hubbard U. D3 adds an attraction between pairs of atoms, whose strength goes by their elements and their numbers of neighbours. It is used with Becke–Johnson damping and without its three-body term. D4 has one, but its pair terms differ too, since they depend on charges and have other fitted numbers. In the binding between layers, chains or molecules, that difference outweighed the triples in about half of 38 crystals that we compared. For some elements the pairs' strength can change abruptly with the number of neighbours, which put steps of up to 75 meV per atom in the energies of their measured crystals as we scaled the cells. Such steps turned up with Cr, Mn, Fe, Co, Ni, Ge, Mo, Tc, Ru, Pd, In, Sn, W, Re, Tl and Pb, though seldom with some of them.", "caveats": ["r²SCAN binds trivalent Yb too weakly, by about 0.6 eV for each Yb atom beyond its usual error, and divalent YbCl₂ by 0.4, in our tests against measurement. It also puts Yb's filled 4f levels too high, which narrows the gap of a compound of divalent Yb or closes it."]}, "notes": ["r²SCAN binds trivalent Yb too weakly, by about 0.6 eV for each Yb atom beyond its usual error, and divalent YbCl₂ by 0.4, in our tests against measurement. It also puts Yb's filled 4f levels too high, which narrows the gap of a compound of divalent Yb or closes it."], "structure": {"cell": {"a": 4.095}, "sites": [["Yb", "1a", 0, 0, 0], ["B", "6f", 0.2004, 0.5, 0.5]], "relaxed_in": "r²SCAN+D3", "starting_structure": "a calculated one from the Materials Project", "before_relaxation": {"space_group": "Pm-3m", "cell": {"a": 4.128}, "sites": [["Yb", "1a", 0, 0, 0], ["B", "6f", 0.2014, 0.5, 0.5]]}}, "values": {"volume_Å3_per_atom": 9.81, "density_g_per_cm3": 5.75, "formation_energy_eV_per_atom": -0.497, "band_gap_eV": 0.0, "magnetic_order": "none"}, "notes_on_the_results": {"notes": ["Relaxed YbB₆: space group Pm-3m, 7 atoms in the primitive cell, 9.81 Å³ per atom, 5.75 g/cm³", "Neighbours: Yb has 24 B at 3.01 Å. B has 5 B (1 at 1.64 and 4 at 1.74 Å) and 4 Yb at 3.01 Å.", "Formation energy: −0.497 eV per atom, from fcc Yb (space group Fm-3m) and α-rhombohedral B (space group R-3m).", "Magnetism: no moments survive from a start with parallel spins.", "Band gap (r²SCAN+D3): none, as the valence and conduction bands overlap, by at least 0.04 eV. The density of states at the Fermi level, averaged over about 0.1 eV, is 0.24 per eV per atom."]}, "run_times": {"this_calculation": ["r²SCAN+D3 single point, 5 runs (7 atoms): from 2 s (500 k-points, light settings) to 5 s (500 k-points, spin-polarised, light settings) on 4 vCPUs, summing to 19 s.", "r²SCAN+D3 relaxation (7 atoms, 256 k-points, 5 steps): 5 s on 4 vCPUs (AMD EPYC).", "r²SCAN+D3 single point with band energies, 4 runs (7 atoms, 686 k-points): from 3 s (bands at 140 k-points) to 6 s (bands at 387 k-points) on 4 vCPUs, summing to 16 s.", "s-dftd3, D3 dispersion energies at several volumes (7 atoms): 2 s on 4 vCPUs (Intel Xeon).", "Together these used 2.8 vCPU-minutes."]}}